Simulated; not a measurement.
{"formula": "KMgH9C2O10", "space_group": "P-1", "property": "refractive index and optical absorption", "method": {"name": "r²SCAN by independent particles, moved to HSE06's gap, without excitons, local fields, phonons or spin–orbit coupling", "program": "dft", "known_error": "In our tests on 54 crystals with direct gaps over 1.2 eV, it missed the refractive index measured below the gap by 3% on average, while Abbe numbers were about a quarter too high, and absorption near the edge was often only half the measured."}, "notes": ["Local fields, which are strong in a molecule or a molecular ion, would lower the index most along its bonds, and can halve the birefringence, though they hardly changed a carbonate's.", "The onsets share the error of HSE06's gap. In our tests on 19 crystals other than halides to which it gave over 6 eV, HSE06 missed the measured gap, mostly an edge of absorption, by 0.65 eV on average, and was usually too narrow.", "The remaining notes are on the crystal's structure and ground state.", "The gap in r²SCAN is typically 20 to 30% too narrow, by our tests."], "values": {"refractive_index_at_long_wavelengths": 1.52, "electronic_permittivity": 2.3, "refractive_index_at_589_nm": 1.53, "refractive_index_at_589_nm_by_polarisation": {"at 56° from b": 1.44, "at 34° from a": 1.55, "at 41° from b": 1.58}, "birefringence_at_long_wavelengths": 0.138, "birefringence_at_589_nm": 0.144, "abbe_number": 77, "onset_of_direct_absorption_at_1_per_μm_eV": 7.85, "onset_above_band_gap_eV": 0.82, "onset_of_direct_absorption_at_10_per_μm_eV": 8.61, "direct_absorption_at_589_nm_per_μm": 0, "efficiency_of_an_ideal_solar_cell_0.5_μm_thick_by_direct_absorption_percent": 0.0}, "measured": ["Measured: refractive index 1.51 (triclinic, at 589 nm, middle principal value).", "Measured: refractive index 1.542 (triclinic, at 589 nm, greatest principal value).", "Measured: refractive index 1.43 (triclinic, at 589 nm, least principal value)."], "structure": {"cell": {"a": 5.305, "b": 6.669, "c": 6.985, "alpha": 116.3, "beta": 90.56, "gamma": 107.52}, "sites": [["K", "1a", 0, 0, 0], ["Mg", "1h", 0.5, 0.5, 0.5], ["H", "1c", 0, 0.5, 0], ["H", "2i", 0.0034, 0.6679, 0.4256], ["H", "2i", 0.1948, 0.2061, 0.599], ["H", "2i", 0.3639, 0.7472, 0.8733], ["H", "2i", 0.4244, 0.9176, 0.7608], ["C", "2i", 0.3722, 0.6938, 0.2024], ["O", "2i", 0.1373, 0.2714, 0.5101], ["O", "2i", 0.1983, 0.6723, 0.0525], ["O", "2i", 0.2927, 0.568, 0.2985], ["O", "2i", 0.3919, 0.1596, 0.7563], ["O", "2i", 0.4628, 0.7847, 0.7681]], "relaxed_in": "r²SCAN", "starting_structure": "a calculated one from the Materials Project"}, "ground_state": {"method": "r²SCAN", "program": "dft", "energy_above_hull_meV_per_atom": 1, "magnetic_order": "none"}, "notes_on_the_results": {"notes": ["Every transition is moved up by 1.24 eV, which makes the least direct gap 7.07 eV, as in HSE06. The band gap in HSE06 is 7.03 eV, and without phonons nothing is absorbed between the two.", "The transition across r²SCAN's least direct gap, at Γ, is weak: its Kane energy 2|p|²/m is 0.08 eV, as a mean over polarisations. The first transition at that point whose mean Kane energy is 1 eV or more lies 0.92 eV higher.", "Direct absorption that is under 1 per μm, but can still matter in a thick piece, begins at the least direct gap of 7.07 eV.", "Some polarisation reaches 1 per μm at 7.69 eV, and at 8.40 eV all of them do, a spread of 0.71 eV.", "Up to 14 eV, the mean ε₂, smoothed, has a peak of 3.9 at 9.0 eV."]}, "run_times": {"this_property": ["HSE06 single point with band energies (23 atoms, 36 k-points, bands at 1 k-point): 54 s on 16 vCPUs (AMD EPYC).", "r²SCAN single point with independent-particle optics, 2 runs (23 atoms, 96 k-points): 6 s (1 k-point for the optics, 40 empty bands) and 94 s (57 empty bands) on 16 vCPUs (AMD EPYC).", "Together these used 41 vCPU-minutes."]}}